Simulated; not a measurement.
{"formula": "CsPuSbO6", "space_group": "Imma", "property": "effective masses", "method": {"name": "r²SCAN without spin–orbit coupling or phonons, as the bare bands' conductivity masses, averaged over each edge's carriers at 300 K", "program": "The DFT code and BoltzTraP2 26.3.1"}, "notes": ["A carrier's mass is the harmonic mean over directions.", "The distance to the next band is the least at one k-point, among the states within 0.1 eV of the edge.", "The moments are held in their order, which a real crystal may have lost at 300 K. Another order, even of nearly the same energy, can halve or double a heavy mass.", "In reality an actinide's 5f bands are much changed by spin–orbit coupling and by correlation, which are left out, so the figures for any edge that is made of them are only a rough guide.", "Coordinates of k are in the reciprocal axes of the conventional cell.", "The remaining notes are on the crystal's structure and ground state.", "A partly filled 5f shell has several states in r²SCAN, and a calculation can end in one that is up to 0.1 eV per atom above the lowest, with another gap and another ranking of the magnetic orders.", "r²SCAN puts the filled 5f levels of plutonium too high and the empty ones too low, so the real gap may be much wider than r²SCAN's, as it was by 1.5 to 2 eV in our tests of three dioxides.", "The ground state's two gaps alone don't show whether spin–orbit coupling has inverted the bands.", "With spin–orbit coupling a gap in r²SCAN is usually too narrow, unless the bands are inverted, so it needn't be nearer the real one than the gap without.", "r²SCAN can choose the wrong magnetic order, or give one to a crystal that really has none."], "caution": "Some of these results are doubtful; see the notes after them.", "values": {"electron_mass_mₑ": 1.7, "electron_masses_by_direction_mₑ": {"along b": 1.6, "along a": 1.7, "along c": 1.8}, "electron_density_of_states_mass_mₑ": 1.5, "effective_density_of_conduction_states_at_300_K_per_cm3": 4.6e+19, "conduction_bottom_at": "zone-boundary point k = (0, 0, 1)", "distance_to_the_next_conduction_band_of_its_spin_eV": 0.14, "hole_mass_mₑ": 7.0, "hole_masses_by_direction_mₑ": {"along b": 2.9, "along c": 17, "along a": 36}, "hole_density_of_states_mass_mₑ": 8.1, "effective_density_of_valence_states_at_300_K_per_cm3": 5.8e+20, "valence_top_at": "zone-boundary point k = (0, 0.5, 0.5)", "distance_to_the_next_valence_band_of_its_spin_eV": 0.61}, "structure": {"cell": {"a": 7.283, "b": 7.791, "c": 10.726}, "sites": [["Cs", "4e", 0, 0.25, 0.6181], ["Pu", "4a", 0, 0, 0], ["Sb", "4c", 0.25, 0.25, 0.25], ["O", "4e", 0, 0.25, 0.3172], ["O", "4e", 0, 0.25, 0.9298], ["O", "16j", 0.1964, 0.066, 0.1262]], "relaxed_in": "r²SCAN", "starting_structure": "a calculated one from the Alexandria database"}, "ground_state": {"method": "r²SCAN", "program": "dft", "energy_above_hull_meV_per_atom": 40, "magnetic_order": "antiferromagnetic"}, "notes_on_the_results": {"notes": ["The gap of these bands, 0.71 eV, is well under HSE06's, 2.38, so their edges may be other states than the real ones, or have other shapes.", "The remaining notes are on the crystal's structure and ground state.", "The ground state's moments on plutonium are the spins alone, without the orbital moments that spin–orbit coupling brings. The real moments on plutonium, and their order, may be quite different, or they may vanish."], "on_the_method": {"known_error": "We have no test on magnets or on bands as narrow as its holes', whose masses depend strongly on the functional, and whose real carriers often hop as small polarons."}}, "run_times": {"this_property": ["r²SCAN single point with band energies, 5 runs (18 atoms, 5×5×5 k-mesh, spin-polarised): from 73 s (bands at 57 k-points) to 3.0 min (bands at 320 k-points) on 16 vCPUs (Intel Xeon), summing to 9.3 min.", "BoltzTraP2, band interpolation and Boltzmann transport (18 atoms, 8 bands, 412 irreducible k-points): 8 s on 4 vCPUs (AMD EPYC).", "Together these used 2.5 vCPU-hours."]}}